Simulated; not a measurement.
{"title": "Ligand's swap with surface hydrogen, on Ge(100)-(2×1), with one H on each dimer atom: Ta(NMe₂)₅ swaps NMe₂ for the hydrogen of Ge–H", "sort": "ligand's swap with surface hydrogen", "process": "Steps of this sort occur in area-selective deposition. These molecules and this surface are one of many combinations that were calculated for comparison, and need not be a working process.", "equation": "Ge–H* + Ta(NMe₂)₅ → Ge–NMe₂* + TaH(NMe₂)₄", "notation": "A star marks what is bound to the surface. NMe₂ is dimethylamido.", "surface": "Ge(100)-(2×1), with one H on each dimer atom", "molecules": ["Ta(NMe₂)₅, pentakis(dimethylamido)tantalum (PDMAT)"], "series": [{"series": "on several surfaces: Ta(NMe₂)₅ swaps NMe₂ for the hydrogen of X–H", "what_changes": "the surface", "here": "Ge(100)-(2×1), with one H on each dimer atom"}], "method": {"slab": "The slab was cut from the bulk crystal, with 7 atomic layers and an H-capped back. The lowest 2 layers and their H are held. The cell has r²SCAN+rVV10's own lattice constants. For this record DFT relaxed all but the 32 held atoms of the slab's 80 (Ge₅₆H₂₄), in a periodic cell of 11.31 by 11.31 Å at 90° (1.28 nm²) that is 30 Å high.", "dft": "Plane-wave PAW DFT in our DFT code, with a cutoff of 510 eV (around which the plane waves fade out), a 2×2 mesh of k-points shifted from Γ by 0.5 and 0.5 of a step, Gaussian smearing of 0.01 eV and a dipole correction. Each gas is one molecule in a box, at the same cutoff. Structures were converged on r²SCAN+rVV10's own forces, to 0.03 eV/Å unless a doubt says otherwise, by our optimiser, in which a learned potential only chooses the next point. Each energy is then a single point with a search for lower electronic states, magnetic ones included. The values in HSE06-D3(BJ), rev-vdW-DF2, RPBE and ωB97M-V are such single points on r²SCAN+rVV10's structures, and not those methods' own minima or saddles. RPBE has no dispersion term, so can put a state that dispersion binds, as it does a large adsorbed molecule, far too high.", "search": "Paths were searched with the potential PET-MAD (PET-MAD-S 1.6, learned from r²SCAN without spin), with D3(BJ) added. From 2 choices of reacting atoms it relaxed 193 poses with the bonds half made, tried to climb from 5 of them to saddles, and drove the bonds from 52 other starts, and found 3 paths, repeats included. A second learned potential made 118 further searches for saddles and relaxed 200 poses of the adsorbed gas. The path that is given began as the second potential's proposal. 5 of the lowest paths were then tried in DFT. The record gives one that runs downhill from the gas if there is one, and otherwise the lowest, preferring those without side reactions. Each saddle has a negative curvature in DFT, and was followed down on both sides. A lower path, or another reaction altogether, may exist. Any barrier between the gas and the path's start wasn't searched for in DFT.", "zero_point_terms": "They are harmonic, from the vibrations of 20 atoms at and around the reacting bonds, with all the others held. Each is for r²SCAN+rVV10's own states, and needn't suit a method whose value is between others. None is given for a value whose free molecule isn't wholly among those atoms.", "warnings": "The optimiser's points go through the program's interface for dynamics, which can warn of a trajectory's energy whenever the search jumps to an unrelated structure. A real change of electronic state at a given structure shows against its single point, and is then listed as a doubt."}, "known_errors": ["This sort of step hasn't been checked against measurements. Where 17 of our saddles' energies from the gas were set against experiments, mostly for small molecules on silicon and metals, r²SCAN+rVV10 was off by 0.38 eV on average (70% of their mean size), and too low in 16. On the same structures the error was 0.30 eV (55%) in rev-vdW-DF2, 0.28 eV (51%) in RPBE.", "In 97 random steps of this kind, searched with one potential, a second search with twice the tries found a path more than 0.1 eV lower, or one with no barrier, in 16, where barriers averaged 0.9 eV. Three slower ones hadn't ended, and neither search can find a mechanism that wasn't among its routes.", "On our structures, mostly of non-metals, VASP's single points repeated 133 of r²SCAN+rVV10's barriers to 0.008 eV on average (1% of their mean size), and 159 reaction energies to 0.012 eV (1%). A finer k-mesh moved such values by under 0.01 eV on average (under 1%), and by 0.17 eV at most.", "Energies are electronic ones, extrapolated to no smearing, with no zero-point, thermal or entropy terms and no spin–orbit coupling. They hold for this slab and coverage, and the slab's size wasn't varied for this case."], "doubts": ["Some of these results are doubtful; see the notes after them."], "reacting_bonds": {"site_and_mechanism": "at a GeH bonded to three Ge", "bonds_to_form": ["Ge50–N83", "Ta81–H74"], "bonds_to_break": ["Ge50–H74"], "bonds_free_to_break_or_stay": ["Ta81–N83"]}, "outcome": "Two saddles were found on the path. The path's largest rise is from the adsorbed complex to the products apart.", "values": [{"quantity": "barrier, for a part of the step", "definition": "The energy of saddle 2 less that of the adsorbed complex. It's the path's largest rise from a minimum to a later saddle. The path itself starts 0.23 eV above the latter, and no barrier between those two was calculated. In HSE06-D3(BJ), RPBE and ωB97M-V, another of the path's saddles or minima gives a larger value, which is the one given.", "eV": {"r²SCAN+rVV10": 1.23, "HSE06-D3(BJ)": 1.25, "rev-vdW-DF2": 1.18, "RPBE": 1.69, "ωB97M-V": 1.33}, "agreement": "The slab's 4 methods with dispersion span 0.15 eV, or 12% of r²SCAN+rVV10's value.", "zero_point_term_to_add_eV": {"r²SCAN+rVV10": 0.01}}, {"quantity": "saddle's energy from the gas, for a part of the step", "definition": "The energy of saddle 2 less that of the reactants apart. It's negative where the saddle lies below the gas's level. In HSE06-D3(BJ), RPBE and ωB97M-V, another of the path's saddles or minima gives a larger value, which is the one given.", "eV": {"r²SCAN+rVV10": 0.39, "HSE06-D3(BJ)": 0.24, "rev-vdW-DF2": 0.45, "RPBE": 2.39, "ωB97M-V": 0.33}, "agreement": "The slab's 4 methods with dispersion agree on the sign, and span 0.21 eV, or 54% of r²SCAN+rVV10's value. RPBE, without dispersion, has the same sign as r²SCAN+rVV10."}, {"quantity": "reverse barrier, for a part of the step", "definition": "The energy of saddle 2 less that of the path's end. It's the largest such rise on the way back from the path's end. In HSE06-D3(BJ), RPBE and ωB97M-V, another of the path's saddles or minima gives a larger value, which is the one given.", "eV": {"r²SCAN+rVV10": 0.6, "HSE06-D3(BJ)": 0.75, "rev-vdW-DF2": 0.63, "RPBE": 1.37, "ωB97M-V": 0.73}, "agreement": "The slab's 4 methods with dispersion span 0.15 eV, or 25% of r²SCAN+rVV10's value.", "zero_point_term_to_add_eV": {"r²SCAN+rVV10": 0.0}}, {"quantity": "largest rise", "definition": "Each method's own largest rise from one state to a later one, between the reactants and the products, among the states that it calculated. In r²SCAN+rVV10 it's from the adsorbed complex to the products apart.", "eV": {"r²SCAN+rVV10": 1.33, "HSE06-D3(BJ)": 1.38, "rev-vdW-DF2": 1.18, "RPBE": 2.39, "ωB97M-V": 1.43}, "agreement": "The slab's 4 methods with dispersion span 0.25 eV, or 19% of r²SCAN+rVV10's value."}, {"quantity": "adsorption energy", "definition": "The energy of the adsorbed complex less that of the reactants apart. It's negative where the gas binds, before it reacts. Only places near the reacting sites were searched.", "eV": {"r²SCAN+rVV10": -0.84, "HSE06-D3(BJ)": -1.01, "rev-vdW-DF2": -0.73, "RPBE": 0.71, "ωB97M-V": -1.0}, "agreement": "The slab's 4 methods with dispersion agree on the sign, and span 0.28 eV, or 33% of r²SCAN+rVV10's value. RPBE, without dispersion, has the opposite sign to r²SCAN+rVV10."}, {"quantity": "reaction energy", "definition": "The energy of the products apart less that of the reactants apart. It's negative where the step releases energy. The surface after was relaxed from this path's end, and may not be in its lowest form.", "eV": {"r²SCAN+rVV10": 0.5, "HSE06-D3(BJ)": 0.37, "rev-vdW-DF2": 0.45, "RPBE": 0.43, "ωB97M-V": 0.43}, "agreement": "The slab's 4 methods with dispersion agree on the sign, and span 0.13 eV, or 26% of r²SCAN+rVV10's value. RPBE, without dispersion, has the same sign as r²SCAN+rVV10."}, {"quantity": "reaction energy before anything leaves", "definition": "The energy of the path's end less that of the reactants apart.", "eV": {"r²SCAN+rVV10": -0.2, "HSE06-D3(BJ)": -0.51, "rev-vdW-DF2": -0.18, "RPBE": 1.02, "ωB97M-V": -0.4}, "agreement": "The slab's 4 methods with dispersion agree on the sign, and span 0.33 eV, or 165% of r²SCAN+rVV10's value. RPBE, without dispersion, has the opposite sign to r²SCAN+rVV10."}, {"quantity": "desorption energy of what leaves", "definition": "The energy of the products apart less that of the path's end. It includes the surface's relaxation afterwards, and no barrier to it was searched for.", "eV": {"r²SCAN+rVV10": 0.7, "HSE06-D3(BJ)": 0.87, "rev-vdW-DF2": 0.63, "RPBE": -0.59, "ωB97M-V": 0.83}, "agreement": "The slab's 4 methods with dispersion agree on the sign, and span 0.24 eV, or 34% of r²SCAN+rVV10's value. RPBE, without dispersion, has the opposite sign to r²SCAN+rVV10."}], "notes": ["Where two minima follow each other on the path, the saddle between them wasn't located. They can differ in conformation or in bonding.", "A separate search over sites and conformers found no product of this equation alone that lies more than 0.05 eV below this path's.", "No rate is given, since the barrier or the vibrations that were calculated don't support one."], "states": {"about": "All of these are r²SCAN+rVV10's, unless a key names another method. An atom's number is its place in the cell, and a bonded neighbour is any atom within about 1.3 times the sum of the covalent radii, which at a saddle can be a mere contact. Energies count from the surface before the step, with any arriving gas far away. An imaginary wavenumber is from DFT's curvature along a direction that the optimiser's model gave, so its size is a lower limit. Stiff vibrations are the harmonic ones above 1300 cm⁻¹, of the atoms around the reacting bonds alone. Bader's charges are left out where their basins were doubtful, and on a slab with covalent bonds between like atoms, where their signs can mislead. Löwdin's are on another scale, and are too positive by the electrons that their orbitals miss, as their mean shows. A slab's gap and edges are those of the whole thin slab at its k-points, surface states and underside included, so they aren't the material's own. Those points omit Γ, so they can overstate even the slab's gap, and serve only to compare states. Where a molecule has no bound empty level, its LUMO is a state of its box. The dipole is the whole cell's, and is positive where its positive end is on top.", "in_order": [{"state": "the surface before the step", "is": "a minimum", "lengths_Å": {"Ge50–H74": 1.54}, "stiff_vibrations_per_cm": [2048, 2056], "bonded_neighbours_Å": {"Ge50": "H74 1.54, Ge42 2.45, Ge47 2.45, Ge53 2.50", "H74": "Ge50 1.54"}, "loewdin_charges_e": {"Ge50": 0.1, "H74": -0.02, "mean of all atoms": 0.03}, "gap_eV": {"r²SCAN+rVV10": 1.39, "HSE06-D3(BJ)": 1.79}, "band_edges_from_the_vacuum_eV": {"r²SCAN+rVV10": {"highest_filled": -4.93, "lowest_empty": -3.54}, "HSE06-D3(BJ)": {"highest_filled": -5.11, "lowest_empty": -3.32}}, "dipole_e_Å": -0.01}, {"state": "the arriving gas", "is": "a molecule of TaC₁₀H₃₀N₅", "lengths_Å": {"Ta81–N83": 2.03}, "bonded_neighbours_Å": {"Ta81": "N110 1.98, N83 2.03, N119 2.03, N92 2.04, N101 2.04", "N83": "C84 1.44, C82 1.45, Ta81 2.03"}, "loewdin_charges_e": {"Ta81": 1.47, "N83": -0.41, "mean of all atoms": 0.03}, "homo_lumo_gap_eV": {"r²SCAN+rVV10": 3.62, "HSE06-D3(BJ)": 4.46}}, {"state": "the adsorbed complex", "is": "a minimum off the path, the lowest that was found with the gas whole, which may lie at another site", "energy_eV": -0.84, "lengths_Å": {"Ta81–N83": 2.04, "Ta81–H74": 3.0, "H108–H75": 2.07}, "bonded_neighbours_Å": {"H74": "Ge50 1.55", "H75": "Ge51 1.53", "Ta81": "N110 1.98, N101 2.04, N92 2.04, N83 2.04, N119 2.04", "N83": "C82 1.44, C84 1.45, Ta81 2.04", "H108": "C102 1.10"}, "loewdin_charges_e": {"H74": -0.05, "H75": -0.04, "Ta81": 1.47, "N83": -0.41, "H108": 0.16, "mean of all atoms": 0.03}, "gap_eV": {"r²SCAN+rVV10": 1.2, "HSE06-D3(BJ)": 1.79}, "dipole_e_Å": 0.24}, {"state": "the path's start", "is": "a minimum", "energy_eV": -0.61, "lengths_Å": {"Ge50–N83": 4.16, "Ta81–H74": 3.47, "Ge50–H74": 1.53, "Ta81–N83": 2.02}}, {"state": "saddle 1", "is": "a saddle", "energy_eV": 0.36, "lengths_Å": {"Ge50–N83": 2.4, "Ta81–H74": 2.54, "Ge50–H74": 1.61, "Ta81–N83": 2.16}, "angles_deg": {"H74–Ge50–N83": 70, "Ta81–N83–Ge50": 104, "Ge50–H74–Ta81": 118, "N83–Ta81–H74": 60}, "imaginary_wavenumber_per_cm": 54, "bonded_neighbours_Å": {"Ge50": "H74 1.61, N83 2.40, Ge47 2.49, Ge53 2.52, Ge42 2.63", "H74": "Ge50 1.61", "Ta81": "N119 1.99, N110 1.99, N92 2.05, N101 2.05, N83 2.16", "N83": "C84 1.46, C82 1.46, Ta81 2.16, Ge50 2.40"}, "loewdin_charges_e": {"Ge50": 0.24, "H74": -0.15, "Ta81": 1.48, "N83": -0.41, "mean of all atoms": 0.03}, "gap_eV": {"r²SCAN+rVV10": 1.28, "HSE06-D3(BJ)": 1.67}, "dipole_e_Å": 0.71}, {"state": "intermediate 1", "is": "a minimum", "energy_eV": 0.28, "lengths_Å": {"Ge50–N83": 2.09, "Ta81–H74": 2.16, "Ge50–H74": 1.76, "Ta81–N83": 2.25}}, {"state": "intermediate 2", "is": "a minimum", "energy_eV": 0.32, "lengths_Å": {"Ge50–N83": 2.0, "Ta81–H74": 1.93, "Ge50–H74": 2.32, "Ta81–N83": 2.41}}, {"state": "saddle 2", "is": "a saddle", "energy_eV": 0.39, "lengths_Å": {"Ge50–N83": 1.95, "Ta81–H74": 1.84, "Ge50–H74": 2.64, "Ta81–N83": 2.95}, "angles_deg": {"H74–Ge50–N83": 66, "Ta81–N83–Ge50": 107, "Ge50–H74–Ta81": 125, "N83–Ta81–H74": 59}, "imaginary_wavenumber_per_cm": 33, "bonded_neighbours_Å": {"Ge50": "N83 1.95, Ge47 2.47, Ge42 2.49, Ge53 2.53", "H74": "Ta81 1.84", "Ta81": "H74 1.84, N119 1.97, N110 2.04, N101 2.05, N92 2.06", "N83": "C84 1.47, C82 1.47, Ge50 1.95"}, "loewdin_charges_e": {"Ge50": 0.35, "H74": -0.32, "Ta81": 1.41, "N83": -0.38, "mean of all atoms": 0.03}, "gap_eV": {"r²SCAN+rVV10": 1.34, "HSE06-D3(BJ)": 1.8}, "dipole_e_Å": 0.38}, {"state": "intermediate 3", "is": "a minimum", "energy_eV": -0.09, "lengths_Å": {"Ge50–N83": 1.86, "Ta81–H74": 1.78, "Ge50–H74": 5.29, "Ta81–N83": 6.06}}, {"state": "the path's end", "is": "a minimum", "energy_eV": -0.2, "lengths_Å": {"Ge50–N83": 1.85, "Ta81–H74": 1.77, "Ge50–H74": 4.26, "Ta81–N83": 4.68}, "bonded_neighbours_Å": {"Ge50": "N83 1.85, Ge47 2.45, Ge42 2.47, Ge53 2.50", "H74": "Ta81 1.77", "Ta81": "H74 1.77, N110 1.99, N119 1.99, N92 2.02, N101 2.03", "N83": "C82 1.45, C84 1.45, Ge50 1.85"}, "loewdin_charges_e": {"Ge50": 0.39, "H74": -0.25, "Ta81": 1.33, "N83": -0.38, "mean of all atoms": 0.03}, "gap_eV": {"r²SCAN+rVV10": 1.35, "HSE06-D3(BJ)": 1.77}, "dipole_e_Å": 0.35}, {"state": "the surface after the step", "is": "a minimum", "lengths_Å": {"Ge50–N83": 1.86}, "bonded_neighbours_Å": {"Ge50": "N83 1.86, Ge47 2.45, Ge42 2.48, Ge53 2.50", "N83": "C82 1.45, C84 1.45, Ge50 1.86"}, "loewdin_charges_e": {"Ge50": 0.39, "N83": -0.39, "mean of all atoms": 0.03}, "gap_eV": {"r²SCAN+rVV10": 1.37, "HSE06-D3(BJ)": 1.77}, "band_edges_from_the_vacuum_eV": {"r²SCAN+rVV10": {"highest_filled": -4.73, "lowest_empty": -3.37}, "HSE06-D3(BJ)": {"highest_filled": -4.94, "lowest_empty": -3.17}}, "dipole_e_Å": 0.11}, {"state": "the leaving gas", "is": "a molecule of TaC₈H₂₅N₄", "lengths_Å": {"Ta81–H74": 1.78}, "stiff_vibrations_per_cm": [1786], "bonded_neighbours_Å": {"H74": "Ta81 1.78", "Ta81": "H74 1.78, N119 1.99, N110 1.99, N92 2.02, N101 2.02"}, "loewdin_charges_e": {"H74": -0.26, "Ta81": 1.34, "mean of all atoms": 0.03}, "homo_lumo_gap_eV": {"r²SCAN+rVV10": 4.08, "HSE06-D3(BJ)": 4.92}}]}, "structures": {"about": "Positions in Å of the reacting groups and the atoms that hold them, with the vacuum along +z. The slab is periodic in its plane, so two bonded atoms may be printed a cell apart. The minima and saddles are r²SCAN+rVV10's.", "the path's start": "Ge42 7.16 7.00 14.03; Ge47 9.99 9.81 14.00; Ge50 9.05 7.95 15.27; Ge53 10.80 6.17 15.25; H74 8.75 8.35 16.72; Ta81 9.06 9.34 20.03; C82 7.98 10.84 17.59; N83 7.69 9.92 18.66; C84 6.28 9.64 18.76; H85 7.46 11.80 17.73; H86 9.05 11.04 17.51; H87 7.64 10.44 16.61; H88 6.07 8.94 19.57; H89 5.87 9.22 17.83; H90 5.71 10.56 18.97; C91 9.08 6.38 20.52; N92 8.48 7.40 19.67; C93 7.67 6.75 18.67; H94 8.30 5.77 21.01; H95 9.69 6.83 21.30; H96 9.71 5.70 19.94; H97 7.22 7.47 17.99; H98 6.87 6.14 19.12; H99 8.27 6.05 18.05; C100 8.82 12.32 20.44; N101 9.75 11.27 20.08; C102 10.98 11.87 19.59; H103 7.87 11.90 20.77; H104 8.62 13.00 19.60; H105 9.22 12.94 21.26; H106 10.78 12.58 18.77; H107 11.66 11.11 19.22; H108 11.49 12.45 20.38; C109 7.32 8.55 22.42; N110 8.41 9.37 21.91; C111 8.95 10.19 22.97; H112 6.93 7.90 21.64; H113 6.50 9.18 22.79; H114 7.66 7.93 23.26; H115 9.36 9.57 23.78; H116 9.74 10.84 22.60; H117 8.17 10.83 23.42; C118 12.02 9.11 20.80; N119 10.98 8.78 19.85; C120 11.48 7.99 18.75; H121 11.64 9.76 21.59; H122 12.41 8.19 21.28; H123 12.88 9.61 20.33; H124 12.20 8.56 18.13; H125 12.01 7.10 19.11; H126 10.66 7.67 18.11", "saddle 1": "Ge42 7.22 7.05 14.19; Ge47 9.99 9.77 13.99; Ge50 9.24 8.01 15.57; Ge53 10.87 6.11 15.27; H74 10.05 8.64 16.82; Ta81 8.88 8.75 19.08; C82 7.63 10.09 16.61; N83 7.71 8.78 17.26; C84 6.35 8.28 17.42; H85 7.03 10.79 17.20; H86 8.63 10.53 16.48; H87 7.16 9.99 15.62; H88 6.33 7.32 17.94; H89 5.87 8.14 16.43; H90 5.72 9.00 17.97; C91 9.75 6.00 19.89; N92 9.03 6.72 18.84; C93 8.44 5.75 17.95; H94 9.07 5.32 20.42; H95 10.19 6.68 20.61; H96 10.55 5.38 19.45; H97 7.98 6.23 17.09; H98 7.66 5.15 18.46; H99 9.19 5.04 17.59; C100 7.36 11.42 19.60; N101 8.62 10.77 19.27; C102 9.59 11.79 18.90; H103 6.58 10.69 19.80; H104 7.02 12.08 18.80; H105 7.47 12.06 20.50; H106 9.25 12.36 18.02; H107 10.55 11.35 18.67; H108 9.72 12.52 19.72; C109 6.93 7.36 20.98; N110 7.79 8.51 20.72; C111 7.78 9.38 21.89; H112 6.94 6.67 20.15; H113 5.89 7.69 21.14; H114 7.24 6.83 21.89; H115 8.14 8.83 22.77; H116 8.41 10.25 21.74; H117 6.76 9.72 22.12; C118 11.30 9.71 20.65; N119 10.81 8.94 19.52; C120 11.92 8.29 18.84; H121 10.50 10.27 21.13; H122 11.76 9.05 21.40; H123 12.07 10.43 20.33; H124 12.59 9.03 18.39; H125 12.51 7.69 19.55; H126 11.56 7.63 18.05", "saddle 2": "Ge42 7.18 7.01 14.06; Ge47 9.99 9.81 13.99; Ge50 9.05 8.00 15.38; Ge53 10.81 6.19 15.30; H74 10.84 8.20 17.32; Ta81 10.43 8.31 19.10; C82 8.40 10.19 16.98; N83 8.35 8.72 17.05; C84 6.95 8.34 17.24; H85 7.95 10.60 17.89; H86 9.43 10.54 16.92; H87 7.83 10.59 16.13; H88 6.86 7.26 17.38; H89 6.31 8.64 16.40; H90 6.56 8.84 18.13; C91 9.72 5.67 20.35; N92 9.66 6.40 19.09; C93 8.90 5.60 18.16; H94 8.72 5.49 20.75; H95 10.29 6.22 21.10; H96 10.20 4.69 20.21; H97 8.78 6.11 17.20; H98 7.90 5.37 18.54; H99 9.39 4.63 17.96; C100 10.38 11.47 19.31; N101 11.13 10.24 19.15; C102 12.54 10.57 19.02; H103 9.32 11.27 19.47; H104 10.48 12.11 18.42; H105 10.76 12.05 20.16; H106 12.71 11.30 18.22; H107 13.14 9.69 18.80; H108 12.91 11.03 19.95; C109 7.66 8.28 20.53; N110 8.99 8.84 20.44; C111 9.21 9.74 21.56; H112 7.51 7.52 19.78; H113 6.88 9.05 20.41; H114 7.50 7.83 21.52; H115 9.08 9.19 22.51; H116 10.21 10.16 21.54; H117 8.49 10.57 21.57; C118 12.72 8.27 21.15; N119 12.09 7.70 19.98; C120 12.78 6.50 19.54; H121 12.21 9.18 21.47; H122 12.70 7.55 21.99; H123 13.77 8.51 20.96; H124 13.81 6.74 19.25; H125 12.82 5.75 20.34; H126 12.28 6.07 18.67", "the path's end": "Ge42 7.15 7.01 14.01; Ge47 10.00 9.82 14.02; Ge50 9.07 7.94 15.28; Ge53 10.82 6.16 15.27; H74 10.33 10.34 18.57; Ta81 11.41 11.13 19.73; C82 7.81 9.61 17.11; N83 8.69 8.47 17.01; C84 8.35 7.43 17.96; H85 7.84 10.01 18.13; H86 8.13 10.41 16.44; H87 6.76 9.36 16.88; H88 9.00 6.56 17.84; H89 7.30 7.09 17.87; H90 8.49 7.82 18.98; C91 13.08 8.87 20.65; N92 12.03 9.21 19.70; C93 11.71 8.06 18.88; H94 12.76 8.04 21.30; H95 13.32 9.72 21.29; H96 14.00 8.55 20.14; H97 10.96 8.34 18.14; H98 11.31 7.23 19.49; H99 12.60 7.68 18.37; C100 9.05 12.91 19.15; N101 10.49 12.79 19.02; C102 10.97 13.63 17.94; H103 8.68 12.31 19.98; H104 8.53 12.59 18.24; H105 8.77 13.96 19.33; H106 10.52 13.35 16.97; H107 12.05 13.55 17.84; H108 10.70 14.68 18.12; C109 10.32 10.05 22.39; N110 10.64 11.21 21.57; C111 10.43 12.44 22.30; H112 10.46 9.13 21.82; H113 9.27 10.10 22.72; H114 10.94 10.01 23.29; H115 11.08 12.50 23.19; H116 10.63 13.31 21.67; H117 9.40 12.51 22.66; C118 13.67 13.08 20.05; N119 13.24 11.84 19.44; C120 14.28 11.27 18.60; H121 12.87 13.51 20.66; H122 14.55 12.93 20.69; H123 13.94 13.83 19.29; H124 14.48 11.90 17.73; H125 15.22 11.16 19.15; H126 13.97 10.28 18.24"}, "notes_on_the_results": {"doubts": ["Ge50–H74 parted between intermediate 1 and intermediate 2, where no saddle was located, so the saddles given are those of other parts of the step."]}, "run_times": ["search for the step's paths with the learned potential PET-MAD and D3(BJ) (126 atoms): 21,348 s on 16 vCPUs (AMD EPYC).", "first guesses at the step's saddles with the learned potential PET-MAD and D3(BJ) (126 atoms): 820 s on 16 vCPUs (AMD EPYC).", "searches for saddles and their ends with a learned potential, and not DFT, 3 runs (126 atoms): 3 to 618 s each on one shared H100.", "turning groups about their bonds, with no energies: 5 s on 4 vCPUs (AMD EPYC).", "relaxations with a learned potential, and not DFT, 2 runs (88 to 126 atoms): 10 to 33 s each on one shared H100.", "checks of the proposed structures with the learned potential PET-MAD and D3(BJ), 2 runs (126 atoms): 218 to 835 s each on 8 vCPUs (Intel Xeon).", "r²SCAN+rVV10 relaxation in our DFT code, with the learned potential PET-MAD choosing the steps, 10 runs (80 to 126 atoms): 62 to 331 s each on 16 vCPUs (AMD EPYC, Intel Xeon).", "r²SCAN+rVV10 single point in our DFT code, with a search for lower electronic states, 17 runs (80 to 126 atoms): 179 to 937 s each on 16 vCPUs (AMD EPYC, AMD EPYC 9755, Intel Xeon, Intel Xeon 6975P-C, Intel Xeon Platinum 8259CL).", "r²SCAN+rVV10 relaxation of a molecule in our DFT code, with the learned potential PET-MAD choosing the steps, 2 runs (38 to 46 atoms): 51 to 358 s each on 16 vCPUs (AMD EPYC, Intel Xeon).", "r²SCAN+rVV10 single point of a molecule in our DFT code, with a search for lower electronic states, 2 runs (38 to 46 atoms): 48 to 80 s each on 16 vCPUs (AMD EPYC, Intel Xeon 6975P-C).", "r²SCAN+rVV10 search for saddles and their ends in our DFT code, with the learned potential PET-MAD choosing the steps (126 atoms): 8,186 s on 16 vCPUs (Intel Xeon).", "search for the lowest product with the learned potential PET-MAD and D3(BJ) (126 atoms): 657 s on 16 vCPUs (AMD EPYC).", "rev-vdW-DF2 single point of a molecule in our DFT code, with a search for lower electronic states, 2 runs (38 to 46 atoms): 31 to 58 s each on 16 vCPUs (AMD EPYC, Intel Xeon).", "RPBE single point of a molecule in our DFT code, with a search for lower electronic states, 2 runs (38 to 46 atoms): 23 to 44 s each on 16 vCPUs (Intel Xeon, Intel Xeon 6975P-C).", "HSE06-D3(BJ) single point of a molecule in our DFT code, with a search for lower electronic states, 2 runs (38 to 46 atoms): 14 to 15 s each on one H100.", "ωB97M-V single point of a molecule in our DFT code, with a search for lower electronic states, 2 runs (38 to 46 atoms): 33 to 45 s each on one H100.", "rev-vdW-DF2 single point in our DFT code, with a search for lower electronic states (80 atoms): 116 s on 16 vCPUs (Intel Xeon).", "RPBE single point in our DFT code, with a search for lower electronic states (80 atoms): 105 s on 16 vCPUs (AMD EPYC).", "HSE06-D3(BJ) single point in our DFT code, with a search for lower electronic states (80 atoms): 20 s on one H200.", "ωB97M-V single point in our DFT code, with a search for lower electronic states (80 atoms): 57 s on one H100.", "rev-vdW-DF2 single points on 5 structures in our DFT code, with a search for lower electronic states (126 atoms): 1,114 s on 16 vCPUs (AMD EPYC 9755).", "RPBE single points on 5 structures in our DFT code, with a search for lower electronic states (126 atoms): 851 s on 16 vCPUs (Intel Xeon).", "HSE06-D3(BJ) single points on 5 structures in our DFT code, with a search for lower electronic states (126 atoms): 147 s on one H100.", "ωB97M-V single points on 5 structures in our DFT code, with a search for lower electronic states (126 atoms): 365 s on one H100.", "r²SCAN+rVV10 force constants by finite differences in our DFT code, 8 runs (38 to 126 atoms): 702 to 5,710 s each on 16 vCPUs (AMD EPYC, Intel Xeon, Intel Xeon Platinum 8259CL)."]}